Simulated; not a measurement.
{"formula": "Sc3AuGa5", "space_group": "P-62m", "property": "surface energy and work function", "of": {"face": "(1 1 -2 1)", "terminations": ["2 Ga, with 2 Sc at 0.20 Å beneath it as cut", "AuGa, with Sc at 0.39 Å beneath it as cut"]}, "method": {"name": "r²SCAN on a slab", "program": "dft", "known_error": "In our r²SCAN tests, work functions were 0.2 eV too low on average and up to 0.7 (37 faces of 16 crystals), and five elements' mean surface energies within 21% of measurement; compounds' are untested."}, "notes": ["The surface stress is rough: in our test on one face of a metal, it went from 0.8 to 1.9 N/m with the mesh and the thickness.", "The cut breaks 24.4 Sc–Ga (2.87 to 3.22 Å), 6.5 Ga–Ga (2.54 to 2.94 Å), 6.5 Sc–Sc (3.46 Å), 4.9 Au–Ga (2.67 Å) and 1.6 Sc–Au (2.83 Å) bonds per nm², for the two new faces together.", "The slab's two sides differ, so its energy and stress are their means, and any pair of numbers is in the order of the terminations.", "The slab is bare and stoichiometric. A learned potential (PET-OMat) chose its cut and starting positions, from which r²SCAN relaxed it, with its middle held. A reconstruction may have been missed, and no other thickness was tried.", "The values leave out spin–orbit coupling."], "values": {"mean_surface_energy_J_per_m2": 1.17, "work_function_eV": [4.24, 4.42], "mean_tensile_surface_stress_averaged_over_directions_N_per_m": 2.0, "outer_atoms_move_out_from_slab_middle_A": [{"Ga": 0.1}, {"Ga": -0.02, "Au": -0.1}]}, "structure": {"cell": {"a": 6.688, "c": 4.119}, "sites": [["Sc", "3f", 0.4234, 0, 0], ["Au", "1a", 0, 0, 0], ["Ga", "2d", "1/3", "2/3", 0.5], ["Ga", "3g", 0.7459, 0, 0.5]], "relaxed_in": "r²SCAN", "starting_structure": "a guess, made by putting other elements into another crystal's structure, and relaxing or resizing it with learned potentials", "slab": {"atoms": 36, "thickness_A": 10.4, "surface_cell": {"a": 7.86, "b": 7.85, "gamma": 95.0}}}, "ground_state": {"method": "r²SCAN", "program": "dft", "energy_above_hull_meV_per_atom": 7, "magnetic_order": "none"}, "run_times": {"this_property": ["The learned potential PET-OMat, first guess at the structure, which DFT may not use (9 atoms): 8 s on 4 vCPUs (AMD EPYC).", "The learned potential PET-OMat, screening and relaxations of candidate slabs, 3 runs (at most 112 atoms): from 20 s (1 face) to 6.4 min (11 faces) on 16 vCPUs (AMD EPYC), summing to 7.5 min.", "r²SCAN relaxation in a fixed cell, 5 runs (cell with vacuum): from 18 s (27 atoms, 36 k-points, 4 steps) to 1.9 min (54 atoms, 27 k-points, 5 steps) on 16 vCPUs, summing to 5.0 min.", "r²SCAN single point, 6 runs: from 43 s (27 atoms, 81 k-points, cell with vacuum) to 2.4 min (54 atoms, 70 k-points, cell with vacuum) on 16 vCPUs, summing to 7.7 min.", "r²SCAN single point, 3 runs (9 atoms): from 31 s (1,296 k-points) to 1.8 min (1,512 k-points) on 4 vCPUs (AMD EPYC), summing to 3.7 min.", "Together these used 5.6 vCPU-hours.", "These runs were for 5 cuts of its faces together."]}}